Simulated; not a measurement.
{"title": "OH• taking H from (*Si)₂(*SiH)SiH, on Si(100)-(2×1), with one H on each dimer atom", "sort": "abstraction by a radical", "process": "chemical etching, by neutral molecules or atoms in a vacuum, with no ions, light or solvent", "equation": "(*Si)₂(*SiH)SiH + OH(g) → (*Si)₂(*SiH)Si• + H₂O(g)", "notation": "A star marks an atom that is bound to the rest of the solid, a dot a dangling bond, and (g) one molecule or atom in the gas.", "surface": "Si(100)-(2×1), with one H on each dimer atom.", "molecules": ["OH, hydroxyl radical"], "series": [{"series": "A radical takes an atom from the surface (the surface: Si(100)-(2×1), with one H on each dimer atom; the site: 1; the bond: to H; the atom's end groups: H; the atom's bonds to the solid: 3)", "what_changes": "the etchant", "here": "OH"}, {"series": "A radical takes an atom from the surface (the etchant: OH; the atom's end groups: H; the atom's bonds to the solid: 3; the kind of bond: an end group's)", "what_changes": "the surface and its site", "here": "Si(100)-(2×1), with one H on each dimer atom; site 1; (*Si)₂(*SiH)SiH; bond to H"}], "method": {"slab": "The slab was cut from the bulk crystal, with 7 atomic layers and an H-capped back. The lowest 2 layers and their H are held. For this record DFT relaxed all but the 32 held atoms of the slab's 80 (Si₅₆H₂₄), in a periodic cell of 10.87 by 10.87 Å at 90° (1.18 nm²) that is 25 Å high. The cell's sides and the held atoms' places were set beforehand, with our DFT code, another plane-wave PAW code.", "dft": "Plane-wave PAW DFT in VASP 6.6.1, with a cutoff of 500 eV, a 2×2 mesh of k-points shifted from Γ by 0.5 and 0.5 of a step, Gaussian smearing of 0.01 eV and a dipole correction. Each gas is one molecule in a box, at the same cutoff. The PAW datasets are VASP's H_GW, O_GW_new and Si, whose projectors are applied in real space on slabs. Structures were converged on r²SCAN+rVV10's own forces, to 0.03 eV/Å unless a doubt says otherwise, by our optimiser, in which a learned potential only chooses the next point. Each energy is then a single point from a fresh start, with its total moment held at a whole number. Where a closed shell on a slab had orbitals that polarise easily, or a narrow gap, a start with opposed moments was tried too, and a triplet if that won, if the gap was narrow or, in r²SCAN+rVV10, if one atom had filled and empty levels close together. A molecule with a small gap was tried at other total moments. Other methods began from r²SCAN+rVV10's moments, and on a slab kept an open shell's total. The lowest state is given, and that search can miss a lower one. The values in HSE06-D3(BJ), rev-vdW-DF2 and RPBE are such single points on r²SCAN+rVV10's structures, and not those methods' own minima or saddles. RPBE has no dispersion term, so can put a state that dispersion binds, as it does a large adsorbed molecule, far too high. Short launches in RPBE start each run, seed its spins, and print the charges of r²SCAN+rVV10's orbitals, which they then hold still. Their energies and forces, of which VASP can warn, aren't used. HSE06's exact exchange is on VASP's coarser grid (PRECFOCK = Fast), which by an estimate puts about 1% of such cases off by 0.02 to 0.05 eV, or over 10% of a small value.", "search": "Paths were searched with the potential PET-MAD (PET-MAD-S 1.6, learned from r²SCAN without spin), with D3(BJ) added. From 1 choice of reacting atoms it relaxed 349 poses with the bonds half made, tried to climb from 28 of them to saddles, and drove the bonds from 30 other starts, and found 32 paths, repeats included. One of the lowest paths was then tried in DFT. A lower path, or another reaction altogether, may exist. Any barrier between the gas and the path's start wasn't searched for in DFT. Beside those counts, a second search from 36 new starts, with another learned potential, offered DFT no further path. The lowest product was also sought by a second search, from new starts.", "clusters": "A value “on a cluster” is the slab's in HSE06-D3(BJ), plus the named method's less HSE06-D3(BJ)'s on H11OSi4, which is cut from each structure around the reacting atoms, with H on its 8 cut bonds. A gas is its own cluster. Those runs are PySCF's, all-electron and scalar-relativistic (X2C), with density fitting and no counterpoise correction. The functionals are in x2c-TZVPPall with added diffuse functions, and the VV10 and rVV10 terms are evaluated on densities that were converged without them. CCSD(T) is on restricted Hartree–Fock orbitals in x2c-TZVPPall, with a frozen core, and without the empty natural orbitals that MP2 and HSE06 hardly fill. MP2 adds those orbitals and the step to x2c-QZVPPall with diffuse functions, without extrapolating. Whatever the cluster leaves out, such as most of a molecule's binding by dispersion, stays the hybrid's. As a test of the cut, the change from r²SCAN+rVV10 to HSE06-D3(BJ) in the reaction energy differs by 0.06 eV between cluster and slab, or 3% of that value. In six steps of deposition, ωB97M-V's values on a cluster lay a mean 0.07 eV (6%) from its values on the whole slab in our DFT code, mostly binding more, and 0.19 eV (25%) for one adsorption.", "zero_point_terms": "They are harmonic, from the vibrations of 8 atoms at and around the reacting bonds, with all the others held. DFT's are from central differences of 0.03 Å, which soften the turning of an X–H, so that a free H₂'s or HF's reads up to about 200i cm⁻¹. "}, "known_errors": ["For five abstractions of H from silanes and germane by H or Br atoms in the gas, whose measured activation energies are 0.03 to 0.22 eV, r²SCAN+rVV10 and HSE06-D3(BJ) gave no barrier, and CCSD(T) on r²SCAN+rVV10's paths was 67% too low, so all missed our mark. These checks, and any counts of repeated searches, are from calculations in our DFT code, another code. The quickest 26 of 28 steps that were searched afresh in both codes had the same sort of outcome, though in one a search found only a part of the path. Their r²SCAN+rVV10 barriers and other energies differed by a mean 0.018 eV (under 2%), and by at most 0.05 eV but for two reaction energies (0.13 and 0.28 eV), whose searches probably found different products. The other 2 weren't compared.", "In a random 44 steps with a whole barrier, a harder search from another seed moved that by a mean 0.04 eV (3%), and lowered no highest saddle by over 0.05 eV, but in two it found only a barrier 0.3 or 0.5 eV (5 or 48%) higher. Of eight with a partial or stray path, it lowered one by 1.05 eV (75% of those barriers' mean). Of 11 with no barrier, it gave a saddle in one. ", "Energies are electronic ones, extrapolated to no smearing, with no zero-point, thermal or entropy terms and no spin–orbit coupling. They hold for this slab and coverage, and the slab's size wasn't varied for this case."], "doubts": ["Semilocal DFT spreads an unpaired electron too widely, which usually lowers a radical's barriers, and can remove them.", "This is the flat monohydride, whereas a wafer that was last cleaned in HF is rougher and richer in H."], "reacting_bonds": {"mechanism_searched": "The radical takes H from Si, and leaves with it.", "site_and_mechanism": "directly", "bonds_to_form": ["O81–H73"], "bonds_to_break": ["Si49–H73"]}, "outcome": "No barrier was found along this path. DFT followed it downhill to the reacted state. It starts 0.06 eV below the reactants apart, with the gas's nearest atom 2.9 Å from one of the surface's. The step's largest rise is from the path's end to the products apart.", "values": [{"quantity": "barrier from the path's start to its end", "definition": "No saddle was found, in r²SCAN+rVV10. The other methods didn't test that.", "eV": {"r²SCAN+rVV10": 0.0}}, {"quantity": "largest rise", "definition": "Each method's own largest rise from one state to a later one, between the reactants and the products, among the states that it calculated. In r²SCAN+rVV10 it's from the path's end to the products apart.", "eV": {"r²SCAN+rVV10": 0.26, "CCSD(T) on a cluster": 0.2, "HSE06-D3(BJ)": 0.24, "rev-vdW-DF2": 0.24, "RPBE": 0.0, "ωB97M-V on a cluster": 0.21}, "agreement": "The slab's 3 methods with dispersion span 0.02 eV, or 8% of r²SCAN+rVV10's value.", "zero_point_term_to_add_eV": {"r²SCAN+rVV10": -0.05}}, {"quantity": "reaction energy", "definition": "The energy of the products apart less that of the reactants apart. It's negative where the step releases energy. The surface after was relaxed from this path's end, and may not be in its lowest form.", "eV": {"r²SCAN+rVV10": -1.75, "CCSD(T) on a cluster": -1.76, "HSE06-D3(BJ)": -1.82, "rev-vdW-DF2": -1.93, "RPBE": -1.85, "ωB97M-V on a cluster": -1.73}, "agreement": "The slab's 3 methods with dispersion agree on the sign, and span 0.18 eV, or 10% of r²SCAN+rVV10's value. RPBE, without dispersion, has the same sign as r²SCAN+rVV10.", "zero_point_term_to_add_eV": {"r²SCAN+rVV10": 0.13}}, {"quantity": "reaction energy before anything leaves", "definition": "The energy of the path's end less that of the reactants apart.", "eV": {"r²SCAN+rVV10": -2.01, "CCSD(T) on a cluster": -1.96, "HSE06-D3(BJ)": -2.05, "rev-vdW-DF2": -2.17, "RPBE": -1.77, "ωB97M-V on a cluster": -1.94}, "agreement": "The slab's 3 methods with dispersion agree on the sign, and span 0.16 eV, or 8% of r²SCAN+rVV10's value. RPBE, without dispersion, has the same sign as r²SCAN+rVV10.", "zero_point_term_to_add_eV": {"r²SCAN+rVV10": 0.18}}, {"quantity": "desorption energy of what leaves", "definition": "The energy of the products apart less that of the path's end. It includes the surface's relaxation afterwards, and no barrier to it was searched for.", "eV": {"r²SCAN+rVV10": 0.26, "CCSD(T) on a cluster": 0.2, "HSE06-D3(BJ)": 0.24, "rev-vdW-DF2": 0.24, "RPBE": -0.08, "ωB97M-V on a cluster": 0.21}, "agreement": "The slab's 3 methods with dispersion agree on the sign, and span 0.02 eV, or 8% of r²SCAN+rVV10's value. RPBE, without dispersion, has the opposite sign to r²SCAN+rVV10.", "zero_point_term_to_add_eV": {"r²SCAN+rVV10": -0.05}}], "notes": ["A separate search over sites and conformers found no product of this equation alone that lies more than 0.05 eV below this path's."], "states": {"about": "All of these are r²SCAN+rVV10's, unless a key names another method. An atom's number is its place in the cell, and a bonded neighbour is any atom within about 1.3 times the sum of the covalent radii, which at a saddle can be a mere contact. Energies count from the surface before the step, with any arriving gas far away. Stiff vibrations are the harmonic ones above 1300 cm⁻¹, of the atoms around the reacting bonds alone. An atom's moment is that within its Voronoi cell. A slab's gap and edges are those of the whole thin slab at its k-points, surface states and underside included, so they aren't the material's own. Those points omit Γ, so they can overstate even the slab's gap, and serve only to compare states. Where a molecule has no bound empty level, its LUMO is a state of its box. The dipole is the whole cell's, and is positive where its positive end is on top. Bader's charges are left out where their basins were doubtful, and on a slab with covalent bonds between like atoms, where their signs can mislead. Hirshfeld's are on another scale, and are usually several times smaller. ", "in_order": [{"state": "the surface before the step", "is": "a minimum", "lengths_Å": {"Si49–H73": 1.49}, "stiff_vibrations_per_cm": [2152, 2159], "bonded_neighbours_Å": {"Si49": "H73 1.49, Si41 2.35, Si48 2.36, Si52 2.41", "H73": "Si49 1.49"}, "hirshfeld_charges_e": {"Si49": 0.07, "H73": -0.07}, "gap_eV": {"r²SCAN+rVV10": 1.69, "HSE06-D3(BJ)": 2.12}, "band_edges_from_the_vacuum_eV": {"r²SCAN+rVV10": {"highest_filled": -5.26, "lowest_empty": -3.56}, "HSE06-D3(BJ)": {"highest_filled": -5.5, "lowest_empty": -3.38}}, "dipole_e_Å": 0.04}, {"state": "the arriving gas", "is": "a molecule of HO", "stiff_vibrations_per_cm": [3692], "bonded_neighbours_Å": {"O81": "H82 0.97"}, "hirshfeld_charges_e": {"O81": -0.16}, "moments_muB": {"molecule": 1.0, "O81": 0.95}, "homo_lumo_gap_eV": {"r²SCAN+rVV10": 2.33, "HSE06-D3(BJ)": 4.09}}, {"state": "the path's start", "is": "no minimum, but the point from which DFT's free relaxation began, as the potential's search placed it", "energy_eV": -0.06, "lengths_Å": {"O81–H73": 2.87, "Si49–H73": 1.49}}, {"state": "the path's end", "is": "a minimum", "energy_eV": -2.01, "lengths_Å": {"O81–H73": 0.97, "Si49–H73": 2.84}, "stiff_vibrations_per_cm": [1621, 2159, 3697, 3809], "bonded_neighbours_Å": {"Si49": "Si41 2.34, Si48 2.34, Si52 2.40", "H73": "O81 0.97", "O81": "H82 0.96, H73 0.97"}, "hirshfeld_charges_e": {"Si49": 0.01, "H73": 0.12, "O81": -0.27}, "moments_muB": {"cell": 1.0, "Si49": 0.59}, "gap_eV": {"r²SCAN+rVV10": 1.09, "HSE06-D3(BJ)": 1.44}, "dipole_e_Å": 0.06}, {"state": "the surface after the step", "is": "a minimum", "stiff_vibrations_per_cm": [2159], "bonded_neighbours_Å": {"Si49": "Si41 2.34, Si48 2.34, Si52 2.40"}, "hirshfeld_charges_e": {"Si49": 0.02}, "moments_muB": {"cell": 1.0, "Si49": 0.67}, "gap_eV": {"r²SCAN+rVV10": 1.13, "HSE06-D3(BJ)": 1.47}, "band_edges_from_the_vacuum_eV": {"r²SCAN+rVV10": {"highest_filled": -5.11, "lowest_empty": -3.98}, "HSE06-D3(BJ)": {"highest_filled": -5.3, "lowest_empty": -3.83}}, "dipole_e_Å": 0.03}, {"state": "the leaving gas", "is": "a molecule of H₂O", "lengths_Å": {"O81–H73": 0.96}, "stiff_vibrations_per_cm": [1628, 3779, 3883], "bonded_neighbours_Å": {"H73": "O81 0.96", "O81": "H73 0.96, H82 0.96"}, "hirshfeld_charges_e": {"H73": 0.15, "O81": -0.31}, "homo_lumo_gap_eV": {"r²SCAN+rVV10": 7.19, "HSE06-D3(BJ)": 7.96}}]}, "structures": {"about": "Positions in Å of the reacting groups and the atoms that hold them, with the vacuum along +z. The minima and saddles are r²SCAN+rVV10's. The slab is periodic in its plane, so two bonded atoms may be printed a cell apart.", "the path's start": "Si41 4.16 6.71 13.72; Si48 1.44 3.99 13.72; Si49 3.23 4.93 14.94; Si52 4.93 3.22 14.93; H73 2.86 5.31 16.33; O81 2.32 5.95 19.08; H82 1.99 5.04 19.13", "the path's end": "Si41 4.15 6.73 13.71; Si48 1.42 4.00 13.72; Si49 3.25 4.91 14.87; Si52 4.94 3.21 14.93; H73 0.95 5.48 16.43; O81 -0.01 5.53 16.45; H82 -0.29 4.65 16.71"}, "run_times": ["search for the step's paths with the learned potential PET-MAD and D3(BJ), 2 runs (82 atoms): 855 to 1,273 s each on 16 vCPUs (AMD EPYC).", "starts for a second search with the learned potential PET-MAD and D3(BJ), 2 runs (82 atoms): 183 to 217 s each on 8 vCPUs (AMD EPYC).", "searches for saddles and their ends with a learned potential, and not DFT, 2 runs (82 atoms): 49 to 81 s each on one shared H100.", "search for the lowest product with the learned potential PET-MAD and D3(BJ) (82 atoms): 48 s on 16 vCPUs (Intel Xeon).", "first guesses at the step's saddles with the learned potential PET-MAD and D3(BJ) (82 atoms): 160 s on 16 vCPUs (Intel Xeon).", "relaxations with a learned potential, and not DFT (79 atoms): 5 s on one shared H100.", "checks of the proposed structures with the learned potential PET-MAD and D3(BJ) (82 atoms): 24 s on 8 vCPUs (AMD EPYC).", "single points of a molecule or a capped cluster in HSE06-D3(BJ), ωB97M-V, r²SCAN+rVV10, in a triple-zeta basis, in PySCF, 5 runs (2 to 16 atoms): 14 to 227 s each on 8 vCPUs (AMD EPYC, Intel Xeon).", "CCSD(T) of a molecule or a capped cluster in a triple-zeta basis, with MP2 in a quadruple-zeta one, in PySCF, 3 runs (2 to 14 atoms): 8 to 64 s each on 8 vCPUs (AMD EPYC).", "CCSD(T) of a molecule or a capped cluster in a triple-zeta basis, with MP2 in a quadruple-zeta one, in PySCF, 2 runs (13 to 16 atoms): 182 to 865 s each on 16 vCPUs (AMD EPYC)."]}